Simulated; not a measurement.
{"formula": "Sr3Cu2O4F2", "space_group": "I4/mmm", "property": "orbital make-up of the electronic states", "method": {"name": "r²SCAN+U (U = 3 eV on Cu), with Löwdin's projections of the states", "program": "our DFT code", "known_error": "In our tests on eleven compounds of Cr to Ni, VASP's U, which acts on other orbitals than our DFT code's, gave the d states 1 to 9 points more of the valence edge, in one made the lowest empty state another band's, and moved the d states' centre up by up to 0.4 eV and the anion's p down by up to 0.6 in the five where those were compared, while another choice of orbitals often changes a share by 10 to 60% of itself."}, "notes": ["Our DFT code projects the states on free atoms' orbitals, made orthogonal by Löwdin's method, and our own script averages over energy, so counts and shares are approximate.", "A shell's centre is the mean energy of the middle 80% of its filled states, over all its element's atoms, and its marks are the means around their 10% and 90% points. Its count includes its share of the bonds, so a formally empty shell has one too.", "What a shell has below the lowest energy that is counted, as in the 2s bands of N, O and F, is left out, so its count can be short.", "Energies are from the valence-band top, and states are counted down to −12 eV. A shell may have gaps between its marks, so its centre is a mean and needn't be a level. Weight in a distant band can pull a mark far out, and the centre too.", "The U lowers the filled states of the shell that it acts on and raises the empty ones, so these figures depend on its size.", "The shares of the highest filled and the lowest empty state are means over any states that are degenerate with them. Those within 0.3 eV can differ, since a flatter band nearby can outweigh that state.", "The rest of the states lies in shells that aren't named, such as most elements' outer s, or in no orbital, as between the atoms. Most metals' empty p shells aren't projected on, so their neighbours' counts and shares take in part of that weight.", "The empty d shell of Sr is projected on for the shares, and not for the counts.", "The d shell of Sr is wide enough to take in part of the neighbours' states, so its weight in the filled states can be too high.", "The remaining notes are on the crystal's structure and ground state.", "In our tests on ten oxides and oxychlorides of divalent Cu, the gap in r²SCAN with a U missed measured ones by 0.4 eV on average, and was from 1.0 too narrow to 0.4 too wide.", "r²SCAN+U can choose the wrong magnetic order, or give one to a crystal that really has none."], "caution": "The crystal's structure or ground state is in some doubt; see the notes after the results.", "values": {"filled_shells": {"Cu 3d": {"electrons_per_atom": 9.2, "centre_eV": -3.9, "lower_mark_eV": -5.5, "upper_mark_eV": -1.6}, "O 2p": {"electrons_per_atom": 5.3, "centre_eV": -2.45, "lower_mark_eV": -5.3, "upper_mark_eV": -0.9}, "F 2p": {"electrons_per_atom": 5.8, "centre_eV": -4.65, "lower_mark_eV": -5.2, "upper_mark_eV": -3.7}}, "shares_within_0.3_eV_of_the_valence_band_top_percent": {"O 2p": 74, "Cu 3d": 21, "Sr 4d": 1, "the rest": 4}, "shares_within_0.3_eV_of_the_conduction_band_bottom_percent": {"Cu 3d": 65, "O 2p": 18, "Sr 4d": 1, "the rest": 16}, "shares_of_the_highest_filled_state_percent": {"O 2p": 77, "Cu 3d": 19, "the rest": 3}, "shares_of_the_lowest_empty_state_percent": {"Cu 3d": 68, "O 2p": 13, "Sr 4d": 1, "F 2p": 1, "the rest": 18}}, "structure": {"cell": {"a": 3.884, "c": 20.152}, "sites": [["Sr", "2a", 0, 0, 0], ["Sr", "4e", 0, 0, 0.1686], ["Cu", "4e", 0, 0, 0.4152], ["O", "8g", 0, 0.5, 0.0863], ["F", "4e", 0, 0, 0.2912]], "relaxed_in": "r²SCAN+U (U = 3 eV on Cu)", "starting_structure": "a calculated one from the Open Quantum Materials Database"}, "ground_state": {"method": "r²SCAN+U", "program": "our DFT code", "energy_above_hull_meV_per_atom": 30, "magnetic_order": "antiferromagnetic"}, "notes_on_the_results": {"notes": ["The remaining notes are on the crystal's structure and ground state.", "The electrons with a U may settle in several states, and this is the lowest that a search found in this cell."]}, "run_times": {"this_property": ["Our DFT code, r²SCAN+U single point with density of states, 2 runs (22 atoms, 5×5×5 k-mesh, 1,210-point k-mesh for the density of states, spin-polarised): 2.3 to 2.5 min each on 16 vCPUs (AMD EPYC).", "Of these, the runs added for the analysis of the shells (methods run: r²SCAN+U) used 37 vCPU-minutes.", "Of these, the runs added for the analysis of the band edges (methods run: r²SCAN+U) used 39 vCPU-minutes.", "A calculation may also rest on runs that weren't added for it."]}}